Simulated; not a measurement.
{"formula": "BeZnGe2As4", "space_group": "I-42m", "property": "point defect", "of": {"defect": "interstitial H"}, "method": {"name": "HSE06 supercell at one k-point, with the atoms held where r²SCAN left them after a search in PBEsol, and corrected for its size", "program": "VASP 6.6.1, with our DFT code for the band gap and the permittivities, and pydefect 0.10.1 for the correction", "known_error": "Hydrogen's levels were 0.09 eV from measured ones on average in eight semiconductors; those tests had no host whose gap r²SCAN closes."}, "notes": ["A shallow level's depth isn't the hybrid's own, since the model takes its mass and permittivity from the study in r²SCAN."], "caution": "Some of these results are doubtful; see the notes after them.", "structure": {"cell": {"a": 5.536, "c": 10.987}, "sites": [["Be", "2a", 0, 0, 0], ["Zn", "2b", 0, 0, 0.5], ["Ge", "4d", 0, 0.5, 0.25], ["As", "8i", 0.2367, 0.2367, 0.1157]], "relaxed_in": "r²SCAN", "starting_structure": "a calculated one from the Alexandria database"}, "values": {"host_band_gap_eV": 0.46, "stable_charges": [1, 0], "transition_levels": [{"charges": "+1/0", "above_valence_band_eV": 0.45, "below_conduction_band_eV": 0.01, "kind": "shallow donor"}]}, "ground_state": {"method": "r²SCAN", "program": "our DFT code", "energy_above_hull_meV_per_atom": 15, "magnetic_order": "none"}, "notes_on_the_results": {"notes": ["Charges from +1 to −1 were calculated, in a supercell of 48 atoms whose images lie 10.3 Å apart. There, at one mean-value k-point, away from Γ, VASP relaxed ten defect structures with PBEsol, and then, with r²SCAN, the best at each charge that the defect held. A relaxation stops, often at its first step in the second functional, once it is predicted to gain under 4 meV more in the first or 8 meV in the second, and that gain is counted. One that runs out of steps may have up to 50 meV left. The size correction (after Kumagai and Oba) uses a static permittivity of 12.9 to 13.2 by axis, from our DFT code's perturbation theory with r²SCAN. That functional gives this crystal a direct gap of only 0.35 eV, so the permittivity is a rough one, from a coarse k-mesh that avoids the points of high symmetry.", "VASP then ran HSE06 on two of the defect's structures and on the perfect cell, with the atoms held. Those are the states that were stable in r²SCAN or might become so, and the hybrid hasn't tested any other charge. The valence-band top is the perfect cell's highest level, moved by r²SCAN's step from its k-point to the true top, and the gap of 0.5 eV is HSE06's by our DFT code.", "As the Fermi level rises through the gap, the defect's charge goes from +1 to 0. (+1/0) is shallow: no deeper state of its electron was found, and a hydrogen-like model with a calculated band mass of 0.14 free-electron masses binds it by roughly 0.011 eV. No negative state was found to be stable in the gap.", "Counting from the valence-band top, the study from r²SCAN's energies, in the same gap, has (+1/0) shallow, about 0.011 eV from the conduction-band bottom by a hydrogen-like model.", "At a charge of +1, it has 1 As at 1.51 Å and 1 Zn at 1.83 Å.", "In HSE06 some of the charge is in a band at a charge of 0, so that state is left out.", "These further numbers aren't settled. A state at a charge of 0 isn't counted, since some of the charge is in a band. If it is counted, then by HSE06's own states, at +1 and 0, (+1/0) lies 0.70 eV inside the conduction band. The energy of so spread an electron depends on the cell. At its one k-point, the perfect crystal's lowest empty level lies 1.11 eV above the conduction-band bottom, and the electron gains up to 0.13 eV by exchange with itself.", "Only its likeliest places were calculated, so a lower one may have been missed. With so narrow a gap in r²SCAN the bands are far from parabolic, so the band mass is rough, and so is a shallow level's depth. Only the nearest neighbours are listed, so longer bonds may be left out.", "The remaining notes are on the crystal's structure and ground state.", "In r²SCAN, a gap as narrow as this crystal's is often half the real one, or less."]}, "run_times": {"this_property": ["Our DFT code, r²SCAN single point, 2 runs (8 atoms): 6 s (75 k-points) and 9 s (245 k-points) on 4 vCPUs (AMD EPYC).", "Our DFT code, r²SCAN single point with band energies, 4 runs (8 atoms, 147 k-points): from 8 s (bands at 7 k-points) to 17 s (bands at 90 k-points) on 4 vCPUs (AMD EPYC), summing to 41 s.", "Our DFT code, HSE06 single point with band energies, 2 runs (8 atoms, 5×5×5 k-mesh, bands at 3 k-points): 78 to 80 s each on 16 vCPUs (AMD EPYC).", "Our DFT code, r²SCAN DFPT permittivity and Born charges with their ground state (8 atoms, 75 k-points): 11 min on 4 vCPUs (AMD EPYC).", "Our DFT code, r²SCAN DFPT Γ-point phonons with their ground state (8 atoms, 75 k-points): 7.8 min on 16 vCPUs (AMD EPYC).", "pydefect, finite-size charge corrections, 11 runs: 1 to 4 s each on 4 vCPUs (AMD EPYC), summing to 32 s.", "Its runs, timed or not, include those on the perfect crystal, and the semilocal search for the defect's structures."]}}